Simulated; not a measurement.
{"formula": "CsRbAu2Hg2", "space_group": "P-3m1", "property": "optical response and colour of a metal", "method": {"name": "r²SCAN", "program": "dft", "known_error": "In our tests on 21 metals, its reflectance near 633 nm missed the measured one by 4 percentage points in the median, but by 19 to 28 in copper, TiN and AuAl₂, and in an earlier test by 38 in VN."}, "notes": ["The spectrum is that of independent particles, without local fields or spin–orbit coupling. The free electrons' damping isn't calculated, but taken as 0.1 eV. The transitions between bands are smeared by 0.1 eV, and their lifetimes, which would smooth peaks and dips, are left out.", "A reflectance is a flat surface's at normal incidence, and the colour is that of its mirror reflection in daylight. They and ε are means over polarisations. The film is free-standing and has that mean ε, and the sunlight is AM1.5G. The sphere is far smaller than the wavelength, and a value for a range is a mean over photon energy.", "r²SCAN puts the filled d bands of Au too high, so any transitions from them begin too low, in a true metal by some tenths of an eV.", "The lowest plasmon is taken as the first energy at which ε₁ rises through zero with an ε₂ under 2, or under 5 if that zero is sharp. The strongest peak of energy loss can lie far higher."], "values": {"unscreened_plasma_energy_of_free_electrons_eV": 3.81, "least_unscreened_plasma_energy_over_polarisations_eV": 2.54, "polarisation_of_plasmon_and_onset": "across c", "lowest_plasmon_eV": 1.49, "interband_onset_eV": null, "width_of_clear_window_above_plasmon_eV": 0.08, "reflectance_percent": {"450 nm": 38, "550 nm": 30, "633 nm": 21, "650 nm": 18}, "permittivity_at_633_nm": {"ε1": 7.2, "ε2": 2.2}, "interband_ε2": {"0.5 eV": 11, "0.75 eV": 2.7, "1 eV": 1.4, "1.25 eV": 0.95, "1.5 eV": 0.89, "2 eV": 2.6, "3 eV": 7.7, "5 eV": 3.0}, "colour_CIELAB": {"L*": 61, "a*": -7, "b*": -12, "C*": 14}, "sunlight_absorbed_by_an_opaque_piece_percent": 58, "daylight_through_a_10_nm_film_percent": 48, "width_of_hyperbolic_range_eV": 0.03, "absorption_of_a_small_sphere_in_water_um2_per_um3": {"400 to 700 nm": 10, "700 to 1350 nm": 20}, "mean_interband_ε2_from_800_to_2500_nm": 2.3}, "structure": {"cell": {"a": 4.969, "c": 9.542}, "sites": [["Cs", "1a", 0, 0, 0], ["Rb", "1b", 0, 0, 0.5], ["Au", "2d", "1/3", "2/3", 0.2651], ["Hg", "2d", "1/3", "2/3", 0.7355]], "relaxed_in": "r²SCAN", "starting_structure": "a calculated one from the Alexandria database"}, "ground_state": {"method": "r²SCAN", "program": "dft", "energy_above_hull_meV_per_atom": 9, "magnetic_order": "none"}, "notes_on_the_results": {"notes": ["The free electrons' plasma energy is 3.81 eV (4.3 across c and 2.5 along c). The plasmon is given for light polarised across c, where the crystal conducts best. With the transitions between bands, the lowest plasmon lies at 1.49 eV, where that polarisation's ε₁ rises through zero and ε₂, with the free electrons' part, is 1.5. By axis, the lowest plasmons are: 1.49 eV across c and 1.31 eV along c.", "Up to 8 eV, the mean ε₂ of the transitions between bands has local peaks of 12 at 2.5 eV and 3.0 at 6.3 eV. For light polarised across c, the ε₂ of the transitions between bands is already over 1 at 0.3 eV, the lowest energy that is looked at, so no onset is given. But it falls under 1 higher up. Counting only energies below 5 eV, it stays there longest from 1.28 eV, and that stretch ends at 1.57 eV. It stays under 1 from the plasmon up to 1.57 eV, which is a clear window of 0.08 eV, less than the transitions are smeared by.", "At 633 nm, by axis, ε is 9.4 + 3.0i across c and 2.9 + 0.71i along c. Depending on the polarisation, it reflects 27% across c and 8% along c, a contrast of 20 points by the unrounded values.", "Between 0.5 and 5 eV, a small sphere of it in water absorbs with its most prominent peak at 1.32 eV, where its cross-section for each volume is 56 μm² per μm³ and ε is −3.4 + 1.8i for the polarisation that absorbs most. By 5 eV that cross-section has risen further, to 85. The sphere's plasmon needs ε₁ near −3.5 and a small ε₂.", "From 2.63 eV to 6.91 eV, ε₁ is negative for one polarisation and positive for another, and that is the widest of several such stretches. But to count as hyperbolic it has to be larger in size than ε₂ in both, and no such range is 0.05 eV wide. Within that stretch it comes nearest at 3.64 eV, where ε is −4.2 + 4.2i across c and 6.6 + 3.9i along c."]}, "run_times": {"this_property": ["r²SCAN single point with independent-particle optics (6 atoms, 375 k-points, 104 bands, k·p interpolation between the k-points): 69 s on 4 vCPUs (Intel Xeon)."]}}